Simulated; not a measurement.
{"formula": "Ca2VO4Cl", "space_group": "Pbcm", "property": "lattice thermal conductivity", "of": {"temperature_K": 300}, "method": {"name": "the phonons' Boltzmann equation with three-phonon, four-phonon and isotope scattering, and wave-like tunnelling between branches, on forces from r²SCAN", "program": "The DFT code, phono3py 4.13 and FourPhonon 1.3, with our own scripts for the force constants", "known_error": "In our test of r²SCAN near 300 K on 44 crystals that are bonded in three dimensions, it lay typically 13% above single crystals' measured values and 50% above polycrystals', and one in ten was off by a factor of 2."}, "notes": ["The conductivity is a mean over directions, for the perfect lattice as it is at 0 K, whether or not that survives to this temperature.", "The force constants were fitted to the forces in 46 randomly displaced supercells, with Born charges found by perturbation theory with r²SCAN.", "The strongest bonds set the cubic forces' share, which says little of a loosely held atom.", "The carriers' medians are weighted by the heat that each mode carries, and that of the free path needn't be the product of the other two. These medians follow whichever modes still carry the heat, so more scattering can raise them.", "Branches are counted from the lowest at each wavevector.", "The phonons' mesh has 147 wavevectors, and a listed mode's share of the heat is that of all its equivalent wavevectors together. The modes nearest Γ also stand for the longer waves that the mesh misses, so their shares, and those of the lowest frequencies, depend on the mesh.", "Tunnelling between branches is in the conductivity, and is left out of the shares of the heat and of the medians.", "An element's sites are numbered in the order in which the structure lists them.", "Wavevectors q are in the reciprocal axes of the conventional cell.", "The remaining notes are on the crystal's structure and ground state.", "In our tests on thirteen oxides of pentavalent V, the gap in r²SCAN was from 13% narrower than the measured one to 30% wider, and more often wider."], "structure": {"cell": {"a": 6.291, "b": 7.13, "c": 11.036}, "sites": [["Ca", "4c", 0.1207, 0.25, 0], ["Ca", "4d", 0.3603, 0.528, 0.25], ["V", "4c", 0.6258, 0.25, 0], ["O", "8e", 0.2107, 0.5651, 0.0286], ["O", "8e", 0.464, 0.231, 0.624], ["Cl", "4d", 0.0146, 0.808, 0.25]], "relaxed_in": "r²SCAN", "starting_structure": "a measured one from the Crystallography Open Database"}, "values": {"conductivity_W_per_m_K": 2.1, "conductivity_by_axis_W_per_m_K": {"a": 1.6, "b": 2.8, "c": 1.8}, "isotopically_pure_conductivity_W_per_m_K": 2.1, "conductivity_in_100_nm_grains_W_per_m_K": 1.9, "conductivity_by_axis_within_one_100_nm_grain_W_per_m_K": {"a": 1.5, "b": 2.5, "c": 1.7}, "frequency_below_which_heat_is_carried_in_100_nm_grains_cm-1": {"50%": 79, "90%": 294}, "percent_of_heat_by_the_lowest_three_branches_in_100_nm_grains": 47, "lattice_thermal_diffusivity_mm2_per_s": 0.98, "isochoric_heat_capacity_MJ_per_m3_K": 2.12, "heat_carriers": {"median_free_path_nm": 6.1, "median_speed_km_per_s": 2.5, "median_lifetime_ps": 2.5, "percent_of_heat_capacity_that_carries_half_the_heat": 2.1}, "frequency_below_which_heat_is_carried_cm-1": {"50%": 74, "90%": 272}, "percent_of_heat_by_frequency_cm-1": {"0 to 50": 30, "50 to 100": 37, "100 to 150": 12, "150 to 200": 6, "200 to 250": 4, "250 to 300": 3, "300 to 350": 1, "350 to 400": 2, "400 to 450": 2, "over 450": 4}, "percent_of_heat_by_branch": {"1": 21, "2": 19, "3": 12, "4": 4, "5": 4, "6": 3, "7 to 96": 37}, "modes_that_carry_the_most_heat": [{"branch": 3, "at": "q = (0, 1/7, 0)", "equivalent_wavevectors": 2, "frequency_cm-1": 46, "speed_km_per_s": 6.4, "lifetime_ps": 12, "percent_of_heat": 4.8}, {"branch": 2, "at": "q = (0, 1/7, 0)", "equivalent_wavevectors": 2, "frequency_cm-1": 23, "speed_km_per_s": 3.4, "lifetime_ps": 19, "percent_of_heat": 2.2}, {"branch": 2, "at": "q = (0, 1/7, 1/3)", "equivalent_wavevectors": 4, "frequency_cm-1": 45, "speed_km_per_s": 3.5, "lifetime_ps": 6.1, "percent_of_heat": 2.0}, {"branch": 1, "at": "q = (1/7, 1/7, 1/3)", "equivalent_wavevectors": 8, "frequency_cm-1": 47, "speed_km_per_s": 3.2, "lifetime_ps": 4.2, "percent_of_heat": 1.9}, {"branch": 1, "at": "q = (0, 1/7, 1/3)", "equivalent_wavevectors": 4, "frequency_cm-1": 36, "speed_km_per_s": 3.1, "lifetime_ps": 7.2, "percent_of_heat": 1.9}, {"branch": 2, "at": "q = (1/7, 1/7, 1/3)", "equivalent_wavevectors": 8, "frequency_cm-1": 52, "speed_km_per_s": 3.2, "lifetime_ps": 4.0, "percent_of_heat": 1.9}, {"branch": 2, "at": "q = (1/7, 0, 0)", "equivalent_wavevectors": 2, "frequency_cm-1": 25, "speed_km_per_s": 3.2, "lifetime_ps": 14, "percent_of_heat": 1.8}, {"branch": 1, "at": "q = (0, 1/7, 0)", "equivalent_wavevectors": 2, "frequency_cm-1": 23, "speed_km_per_s": 3.4, "lifetime_ps": 16, "percent_of_heat": 1.8}], "heat_capacity_weighted_anharmonic_linewidth_percent_of_frequency": 3.2, "cubic_forces_at_classical_thermal_displacements_percent_of_harmonic": 15, "four_phonon_percent_of_heat_carrying_phonons_scattering": 11, "tunnelling_percent_of_conductivity": 26}, "ground_state": {"method": "r²SCAN", "program": "dft", "energy_above_hull_meV_per_atom": 0, "magnetic_order": "none"}, "notes_on_the_results": {"notes": ["The conductivity would be 11% higher without four-phonon scattering, and unchanged in the relaxation-time approximation.", "Our own correction for the longest sound waves, which phono3py's mesh samples poorly, gives 8% of the conductivity.", "The grains' walls are taken to scatter every phonon. The conductivity in grains includes 0.54 W/(m K) of tunnelling, which was calculated again with the walls' scattering added to the modes' widths. The values by axis within one grain include tunnelling.", "Tunnelling isn't calculated again for the mean values without four-phonon scattering and with one isotope of each element, but is held at 0.54 W/(m K).", "By the fitted force constants, the lowest optical mode at Γ is 59 cm⁻¹, with 83% of its kinetic energy on Cl; and the lowest mode of the waves that double the cell, at q = (0, 0, 1/2), is 42 cm⁻¹, moving the atoms mostly along a, with 35% of its kinetic energy on Ca (19% on Ca1 and 17% on Ca2), 28% on O (14% on O1 and 13% on O2), 23% on V and 14% on Cl. A mode can be low because its atoms are heavy, so these shares needn't show which atom is held most loosely.", "A separate calculation of its harmonic spectrum, by frozen waves, found no imaginary mode at its own wavevectors."]}, "run_times": {"this_property": ["Drawing of randomly displaced supercells: 2 s on 4 vCPUs (AMD EPYC).", "r²SCAN single point, 50 runs: from 6 s (96 atoms, 2 k-points) to 59 s (160 atoms, 6 k-points) on 16 vCPUs (AMD EPYC), summing to 17 min.", "r²SCAN DFPT permittivity and Born charges with their ground state (32 atoms, 24 k-points, further k-points of its own for the field's response): 23 s on 16 vCPUs (AMD EPYC).", "phono3py and FourPhonon, phonon Boltzmann transport with three-phonon scattering and randomly sampled four-phonon processes, after a fit of force constants to given forces (32 atoms, 147 three-phonon q-points): 5.6 min on 16 vCPUs (AMD EPYC).", "Together these used 6.0 vCPU-hours."]}}